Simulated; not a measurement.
{"formula": "YOF", "space_group": "P2_1/c", "property": "band gap", "method": {"name": "HSE06, without phonons or spin–orbit coupling, but for the values that name the coupling", "program": "dft"}, "notes": ["Coordinates of k are in the reciprocal axes of the conventional cell."], "values": {"band_gap_eV": 6.66, "gap_type": "indirect", "valence_top_at": "zone-boundary point k = (0, 0, 0.5)", "conduction_bottom_at": "Γ", "least_direct_gap_eV": 6.79, "least_direct_gap_at": "Γ", "band_gap_with_spin_orbit_eV": 6.66}, "measured": ["Measured on YOF (R-3m): band gap 7.2 eV (powder)."], "structure": {"cell": {"a": 5.607, "b": 5.502, "c": 5.596, "beta": 99.7}, "sites": [["Y", "4e", 0.1953, 0.0245, 0.2863], ["O", "4e", 0.036, 0.7478, 0.51], ["F", "4e", 0.4468, 0.1868, 0.6422]], "relaxed_in": "r²SCAN", "starting_structure": "a calculated one from the Alexandria database"}, "ground_state": {"method": "r²SCAN", "program": "dft", "energy_above_hull_meV_per_atom": 6, "band_gap_eV": 5.61, "magnetic_order": "none"}, "notes_on_the_results": {"notes": ["Spin–orbit coupling doesn't change the gap in r²SCAN on this structure, and so is taken not to change HSE06's.", "The remaining notes are on the crystal's structure and ground state.", "The crystal lies 6 meV per atom above another structure of this formula, a measured one (COD 2106385) in space group R-3m."], "on_the_method": {"known_error": "In our tests on 19 crystals other than halides to which it gave over 6 eV, HSE06 missed the measured gap, mostly an edge of absorption, by 0.65 eV on average, and was usually too narrow."}}, "run_times": {"this_property": ["HSE06 single point with band energies (12 atoms, 36 k-points, bands at 6 k-points): 14 s on 16 vCPUs (AMD EPYC).", "r²SCAN+SOC single point with band energies (12 atoms, 60 k-points, with a search for the band edges over many further k-points): 9 s on 16 vCPUs (AMD EPYC).", "Together these used 6.1 vCPU-minutes.", "Of these, the runs added for a study of the band edges with spin–orbit coupling (methods run: r²SCAN+SOC) used 2.4 vCPU-minutes.", "A calculation may also rest on runs that weren't added for it."]}}